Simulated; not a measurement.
{"formula": "ErRhGa", "space_group": "Pnma", "property": "orbital make-up of the electronic states", "method": {"name": "r²SCAN, with Löwdin's projections of the states", "program": "our DFT code", "known_error": "In our tests on 61 crystals, our DFT code and VASP agreed within 0.05 eV on a centre and 1 point on a share nine times in ten, but another choice of orbitals often changes a share by 10 to 60% of itself, and typically moves a centre by 0.1 eV, or by 0.3 for an early metal's d and 0.7 for a metal's p."}, "notes": ["Our DFT code projects the states on free atoms' orbitals, made orthogonal by Löwdin's method, and our own script averages over energy, so counts and shares are approximate.", "A shell's centre is the mean energy of the middle 80% of its filled states, over all its element's atoms, and its marks are the means around their 10% and 90% points. Its count includes its share of the bonds, so a formally empty shell has one too.", "Energies are from the Fermi level, and states are counted down to −12 eV, or −17 for Er 5d, Ga 4s and Ga 4p. A shell may have gaps between its marks, so its centre is a mean and needn't be a level. Weight in a distant band can pull a mark far out, and the centre too.", "Densities of states are of both spins, and are converged to about 5%, except beside narrow peaks and in dips. Those at the Fermi level are averaged over about 0.1 eV, so beside a steep edge they take in its tail.", "The rest of the states lies in shells that aren't named, such as most elements' outer s, or in no orbital, as between the atoms. Most metals' empty p shells aren't projected on, so their neighbours' counts and shares take in part of that weight.", "The d shell of Er is wide enough to take in part of the neighbours' states, so its weight in the filled states and at the Fermi level can be too high.", "The remaining notes are on the crystal's structure and ground state.", "Er is calculated as trivalent, with its 4f electrons held in the core, so their moment and levels are left out. Its PAW file is pslibrary's, regenerated with an added f projector that was set by agreement with VASP."], "caution": "The crystal's structure or ground state is in some doubt; see the notes after the results.", "values": {"filled_shells": {"Er 5d": {"electrons_per_atom": 2.0, "centre_eV": -2.58, "lower_mark_eV": -6.2, "upper_mark_eV": -0.4}, "Rh 4d": {"electrons_per_atom": 8.4, "centre_eV": -2.54, "lower_mark_eV": -3.9, "upper_mark_eV": -1.4}, "Ga 4s": {"electrons_per_atom": 1.1, "centre_eV": -6.86, "lower_mark_eV": -8.4, "upper_mark_eV": -2.6}, "Ga 4p": {"electrons_per_atom": 2.1, "centre_eV": -2.87, "lower_mark_eV": -5.5, "upper_mark_eV": -0.4}}, "states_at_the_fermi_level_per_eV_per_atom": 0.53, "mean_states_per_eV_per_atom_in_ranges_from_the_fermi_level": {"−1.5 to 0 eV": 0.52, "−0.3 to 0 eV": 0.59, "0 to 0.3 eV": 0.44, "0 to 1.5 eV": 0.49}, "shares_at_the_fermi_level_percent": {"Er 5d": 35, "Ga 4p": 31, "Rh 4d": 25, "Ga 4s": 2, "the rest": 7}, "states_at_the_fermi_level_per_eV_per_atom_of_its_element": {"Er 5d": 0.56, "Rh 4d": 0.4, "Ga 4s": 0.039, "Ga 4p": 0.49}}, "structure": {"cell": {"a": 6.708, "b": 4.243, "c": 7.716}, "sites": [["Er", "4c", 0.0294, 0.25, 0.186], ["Rh", "4c", 0.2658, 0.25, 0.8853], ["Ga", "4c", 0.1506, 0.25, 0.5661]], "relaxed_in": "r²SCAN", "starting_structure": "a calculated one from the Materials Project"}, "ground_state": {"method": "r²SCAN", "program": "our DFT code", "energy_above_hull_meV_per_atom": 0, "magnetic_order_without_4f_moments": "none"}, "notes_on_the_results": {"notes": ["Within 1.5 eV of the Fermi level the density of states, per eV and atom and averaged over about 0.1 eV, is highest (0.75) at the lower end of that range. Within 1.5 eV of the Fermi level it is lowest (0.34) at −0.95 eV.", "The remaining notes are on the crystal's structure and ground state.", "Learned potentials relaxed some other structures of this formula and put them higher, and DFT didn't calculate them, so one may still be lower."]}, "run_times": {"this_property": ["Our DFT code, r²SCAN single point with density of states (12 atoms, 270 k-points, 1,440-point k-mesh for the density of states): 54 s on 16 vCPUs (AMD EPYC)."]}}